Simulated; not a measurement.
{"formula": "BeO", "space_group": "Pm-3n", "property": "spin–orbit splittings at the band edges", "method": {"name": "r²SCAN with spin–orbit coupling", "program": "dft", "known_error": "In our tests on 11 semiconductors with no atom heavier than tellurium, r²SCAN's split-off energies were typically 5% under the measured ones (in Carrier and Wei, arXiv:cond-mat/0403409), while its gaps are usually too narrow, and its spin splittings have had only one test against measurement (Sakano et al., arXiv:1205.3005)."}, "notes": ["The bands, and so the gap, were made self-consistent with spin–orbit coupling, with no atom moved.", "The crystal has an inversion, which with time reversal keeps every level twofold, so no band's spins are split.", "The remaining notes are on the crystal's structure and ground state.", "The gap in r²SCAN is typically 20 to 30% too narrow, by our tests."], "caution": "The crystal's structure or ground state is in some doubt; see the notes after the results.", "structure": {"cell": {"a": 4.642}, "sites": [["Be", "6c", 0.25, 0, 0.5], ["O", "6d", 0.25, 0.5, 0]], "relaxed_in": "r²SCAN", "starting_structure": "a calculated one from the Alexandria database"}, "values": {"r²SCAN_gap_without_the_coupling_eV": 5.8, "r²SCAN_gap_with_the_coupling_eV": 5.79, "valence_top_at": "Γ", "conduction_bottom_at": "Γ", "valence_split_off_energy_eV": 0.014, "valence_spin_splitting_meV": 0, "valence_spin_splitting_coefficient_α_eV_Å": 0, "conduction_spin_splitting_meV": 0, "conduction_spin_splitting_coefficient_α_eV_Å": 0}, "measured": ["Measured on BeO (P63mc): band gap 10.6 eV.", "Measured on BeO (P63mc): band gap 10.59 eV (ground-state structure, not zinc-blende)."], "ground_state": {"method": "r²SCAN", "program": "dft", "energy_above_hull_meV_per_atom": 114, "magnetic_order": "none"}, "notes_on_the_results": {"notes": ["Without the coupling, the valence edge at Γ is a threefold level. With it, the edge there is fourfold, counting spins, and a twofold level lies 14 meV lower, which is the split-off energy.", "Without the coupling, the conduction edge isn't a threefold level that lies clear of the other bands, so it gets no split-off energy.", "The remaining notes are on the crystal's structure and ground state.", "The crystal lies 114 meV per atom above another structure of this formula, a measured one (COD 9008861) in space group P6_3mc."]}, "run_times": {"this_property": ["r²SCAN+SOC single point with band energies (12 atoms, 5×5×5 k-mesh, with a search for the band edges over many further k-points): 4 s on 16 vCPUs (AMD EPYC)."]}}